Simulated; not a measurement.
{"fragment": "C2H5", "formula": "C2H5", "covered_by": "CO*, 8 in the cell, or 7.8 a nm²", "face": "Ir(111)", "about": "Part of a network of reactions for the thermal atomic layer deposition of Ir on itself. The slab was cut from the crystal at rev-vdW-DF2's lattice (a = 3.859 Å), and is 11.1 Å thick, with its lowest 67% of atoms held. In rev-vdW-DF2's tests of this slab with Cl, CO and an adatom, a finer k-mesh than the energies' moved an energy of adsorption by up to 0.02 eV (1.0%), a wider cell (where the site was the same) by 0.05 eV (2.3%), and more held layers by 0.06 eV (2.9%), where the percentages are of those energies' mean size.", "method": "Plane-wave PAW DFT in our DFT code. rev-vdW-DF2 made the structures and vibrations, from starts that learned potentials proposed, and r²SCAN+rVV10, optB88-vdW and RPBE are single points on those structures. optB88-vdW is close kin to rev-vdW-DF2, so their agreement shows little. RPBE has no dispersion, so it binds large fragments too weakly, to the slab and to each other. A star marks what is adsorbed. Energies are electronic, with no zero-point energy unless they say so. PET-MAD ran with D3 dispersion. The slab is Ir96, with its lowest 64 atoms held, in a cell of 1.03 nm² by 27.5 Å, with a dipole correction. Its k-mesh is 2×2 shifted for structures and 3×3 shifted for energies, which are extrapolated from a Gaussian smearing of 0.2 eV. Each energy had a search for lower electronic states. rev-vdW-DF2's also tested for a magnet, and the other methods have spin only where it found one. In a bond or a structure the slab's atoms are marked (s) and the layer's (l), and z is from the slab's highest atom under the layer alone. Atoms count as bonded within 1.22 times the sum of their covalent radii plus 0.1 Å, and hollows of different stacking aren't told apart. Wavenumbers are with the slab held still, so by the reduced mass the stretch of a bond to one of its atoms is too low, by up to about half where that atom is much the lighter. The layer is held still too, so the stretch of a heavy atom's bond to one of its light atoms can be several times too low. The layer's copies are spectators, and whatever the equation names is added to them. Every structure has that same count, which stay whole on the slab but are arranged anew, and its energy is taken against the layer alone, as its own search arranged it, which needn't be the lowest way. What is added can squeeze the spectators into the rest of a small cell, which can cost more than on a wide face at this coverage. Only a metal atom that is added, bare or in a complex, may bond to spectators, and not if one of its ligands is their like. Any other bond to one counts as another species, and so as another step. Whether such a layer would form, or last at a process's temperature, isn't tested here.", "the_layer_alone_in_rev-vdW-DF2": {"copies_by_their_bonds": {"C to 1 Ir": 8}}, "known_errors": ["Against 9 binding energies of H, O and small molecules on Ru, Rh and Ir, derived from measurements, the mean absolute error was 0.33 eV (29% of the mean size) in rev-vdW-DF2, 0.49 (43%) in r²SCAN+rVV10, 0.33 (29%) in optB88-vdW and 0.29 (25%) in RPBE. In rev-vdW-DF2, all of them were too strong. RPBE's error is mostly that of NH₃ and two alkanes, which it binds too weakly or not at all. In rev-vdW-DF2, 7 differences between them of over 0.2 eV (0.61 on average) were 25% off, and 100% had the right sign. So rev-vdW-DF2 missed our pass mark (0.2 eV and 25%, with differences under 50% off and 85% right in sign). Trends between faces are barely tested. No measured case had a halogen, a precursor or a large ligand, or was on Mo or a compound.", "That check is of clean faces. Among spectators only two values were checked, water's binding among O on Ru and CO's barrier to burning among O on Rh (with 0.44 of a layer, against the measured 0.5), and the mean absolute error was 0.18 eV (20% of the mean size) in rev-vdW-DF2, 0.33 (37%) in r²SCAN+rVV10, 0.18 (21%) in optB88-vdW and 0.27 (30%) in RPBE. These are too few for a pass.", "A lower arrangement may exist. A fragment that is no step's reactant has seldom had such a start.", "Of 161 random states and tops on covered faces, a search twice as long from another seed found one lower by over 0.1 eV for 29 (18%), by 1.12 eV at most, and only a higher one for 25. It found one for 1 of the 2 that had none.", "In 14 random cases with no spin in the narrower cells, VASP's r²SCAN+rVV10 gave the saddles' heights over their two ends within 0.008 eV of this program's on average (1.0% of their mean size), and 0.04 eV at worst."], "search": "The learned potential PET-MAD relaxed 72 starts, and then 32 changes to the lowest. Some were set aside, as it broke up (3 starts). Another learned potential relaxed the lowest again. DFT relaxed 4 of the proposed structures.", "reaction": "2 CH4(g) → C2H5* + 1.5 H2(g)", "its_energy_eV": {"covered": {"rev-vdW-DF2": 1.3, "r²SCAN+rVV10": 1.24, "optB88-vdW": 1.28, "RPBE": 2.66, "range": "1.42 eV, 88% of their mean size (0.06 eV without RPBE)", "signs": "agree"}, "clean": {"rev-vdW-DF2": 0.78, "r²SCAN+rVV10": 0.78, "optB88-vdW": 0.75, "RPBE": 1.58}}, "rise_from_the_clean_face_eV": {"rev-vdW-DF2": 0.52, "r²SCAN+rVV10": 0.47, "optB88-vdW": 0.53, "RPBE": 1.09, "range": "0.62 eV, 95% of their mean size (0.06 eV without RPBE)", "signs": "agree"}, "in_rev-vdW-DF2": {"bonded": "C to 1 Ir", "bonded_on_the_clean_face": "C to 1 Ir", "bonds_to_the_slab_Å": {"C1–Ir(s)": [2.15]}, "own_bonds_Å": {"C1–H2": 1.09, "C1–H3": 1.1, "C1–C4": 1.51, "C4–H5": 1.12, "C4–H6": 1.11, "C4–H7": 1.1}, "bader_charge_e": -0.04, "bader_charges_e": {"C1": -0.1, "H2": 0.02, "H3": 0.01, "C4": 0.02, "H5": -0.03, "H6": 0.04, "H7": 0.01}, "work_function_eV": {"the_layer_alone": 6.23, "with_it": 5.97}, "wavenumbers_cm-1": "96 142 202 246 279 434 660 897 923 1024 1133 1206 1337 1378 1406 1414 2738 2925 2952 3013 3062", "to_the_nearest_spectators_Å": ["H2–C(l) 2.39", "H2–C(l) 2.56", "H7–C(l) 2.68"], "structure_Å": "C1 0.00 0.00 2.02; H2 0.04 -0.99 2.49; H3 -0.99 0.42 2.23; C4 1.09 0.86 2.60; H5 1.22 1.83 2.04; H6 0.85 1.16 3.64; H7 2.06 0.35 2.61; Ir(s) 0.08 -0.32 -0.11; C(l) -1.63 -2.54 1.78; C(l) 1.89 -2.61 1.79; C(l) 4.17 1.78 1.80"}, "run_times": ["a search for a fragment's layers with the learned potential PET-MAD (136 atoms): 3,047 s on 16 vCPUs (AMD EPYC).", "anneals by molecular dynamics, and relaxations with a learned potential, and not DFT (112 atoms): 83 s on one shared H100.", "relaxations with a learned potential, and not DFT, 2 runs (112 to 119 atoms): 2 s each on one shared H100.", "rev-vdW-DF2 relaxation of a slab in our DFT code, 9 runs (112 to 119 atoms): 79 to 448 s each on 16 vCPUs (AMD EPYC, Intel Xeon).", "rev-vdW-DF2 single point on a slab in our DFT code, with a search for lower electronic states, 3 runs (112 to 119 atoms): 47 to 516 s each on 16 vCPUs (AMD EPYC).", "a search for a fragment's poses with the learned potential PET-MAD (103 atoms): 162 s on 16 vCPUs (AMD EPYC).", "a search for a fragment's poses among spectators with the learned potential PET-MAD (119 atoms): 284 s on 16 vCPUs (AMD EPYC).", "r²SCAN+rVV10 single point on a slab in our DFT code, with a search for lower electronic states, 2 runs (112 to 119 atoms): 242 to 358 s each on 16 vCPUs (AMD EPYC).", "optB88-vdW single point on a slab in our DFT code, with a search for lower electronic states, 2 runs (112 to 119 atoms): 72 to 116 s each on 16 vCPUs (AMD EPYC, Intel Xeon).", "RPBE single point on a slab in our DFT code, with a search for lower electronic states, 2 runs (112 to 119 atoms): 49 to 95 s each on 16 vCPUs (AMD EPYC).", "rev-vdW-DF2 force constants of an adsorbate by finite differences in our DFT code, 2 runs (119 atoms): 432 to 772 s each on 16 vCPUs (AMD EPYC, Intel Xeon)."]}